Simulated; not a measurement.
{"formula": "Ba3P3O10Cl", "space_group": "Pca2_1", "property": "the band gap as a Kohn–Sham gap plus an explicit derivative discontinuity", "method": {"name": "the GLLB-SC potential, starting from the crystal as relaxed in r²SCAN", "program": "GPAW 26.7.0", "in_general": "Kuisma and colleagues' potential (2010) models exact exchange, and jumps when an electron is added. It runs self-consistently on the ground state's structure, in any antiferromagnetic order, without spin–orbit coupling. Against measured gaps (Tran and Blaha's list, 2017), at measured cells, ours err by 0.35 eV without bias for 29 common s–p semiconductors. They average 0.8 eV too high for 19 wide-gap insulators, and 0.9 too low for four copper(I) compounds. GPAW gives the levels and the discontinuity, and our own scripts find the band edges. Any check in JDFTx uses pseudopotentials from an atomic solver of our own, since it can't read GPAW's files."}, "values": {"band_gap_in_GLLB-SC_in_eV": null, "excess_of_the_least_direct_gap_over_the_band_gap_in_GLLB-SC_in_eV": null}, "structure": {"cell": {"a": 14.265, "b": 5.607, "c": 14.203}, "sites": [["Ba", "4a", 0.0582, 0.0126, 0], ["Ba", "4a", 0.1838, 0.5013, 0.4265], ["Ba", "4a", 0.2027, 0.9981, 0.7127], ["P", "4a", 0.0327, 0.4997, 0.6537], ["P", "4a", 0.0833, 0.5132, 0.8605], ["P", "4a", 0.1789, 0.4904, 0.1306], ["O", "4a", 0.0085, 0.5159, 0.9361], ["O", "4a", 0.0243, 0.5377, 0.7637], ["O", "4a", 0.0484, 0.2415, 0.6315], ["O", "4a", 0.0686, 0.4099, 0.1247], ["O", "4a", 0.0988, 0.6769, 0.6103], ["O", "4a", 0.1381, 0.2809, 0.8577], ["O", "4a", 0.1469, 0.731, 0.8652], ["O", "4a", 0.1864, 0.7347, 0.0854], ["O", "4a", 0.2096, 0.4855, 0.2322], ["O", "4a", 0.2219, 0.2904, 0.072], ["Cl", "4a", 0.1204, 0.9979, 0.3605]], "relaxed_in": "r²SCAN", "starting_structure": "a measured one from the Crystallography Open Database"}, "notes_on_the_results": {"notes": ["Band gap in GLLB-SC, by GPAW, on the structure that r²SCAN gave: not settled, since the electrons did not reach self-consistency."]}, "run_times": {"this_calculation": ["GPAW, GLLB-SC ground state and band-edge search, with its SCF unconverged (68 atoms, 8 k-points): 8.5 h on 16 vCPUs (AMD EPYC)."]}}